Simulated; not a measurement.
{"material": "amorphous SiO₂/largely crystalline HfO₂ with an oxide layer of 50% Mg and 50% Y", "family": "dipole layers between amorphous silica and largely crystalline hafnia", "design": {"dopant": "Mg", "codopant": "Y", "share": 50}, "added_cations_1e14_per_cm2": {"Mg": 3.63, "Y": 3.63}, "method": "Learned potentials made this structure. NEP89 quenched the two films, and PET-MAD relaxed them, and then, with every mass set to 25 u, melted the middle of the stack at 5000 K, held it at 3200 K for 4.5 ps, cooled it to 1400 K in 9 ps and then to 100 K, and relaxed it. r²SCAN at 500 eV (PAW, Γ point, dipole correction) then relaxed it for up to 12 steps, towards 0.12 eV/Å. Atoms tagged 0 stayed where the potentials put them, and those tagged 2 moved as one body. The undoped stacks' and crystalline oxides' values were calculated beforehand in the DFT code, with the same PAW files. A threshold shift is the vacuum step of a blank, which is the same stack with a layer of HfO₂, less this stack's.", "check_against_measurements": "This method missed its check: for six elements, differences between mean shifts were 0.32 V off, where 0.25 was allowed and predicting no change gives 0.44. That supports a large change's direction, and not its size. The other quantities are unchecked. Measured with Y alone, in other stacks: −0.14 V for 0.1 nm of its oxide, and −0.22 V for 0.7 nm (Zheng et al., IEEE Transactions on Electron Devices, 2022).", "limits": "There is no silicon channel, gate metal or fixed charge, and the layer was put at the interface by hand. The potentials have no explicit long-range electrostatics. PET-MAD's energies favour large dipoles more than r²SCAN's do, so it probably exaggerates differences between layers. The slab's free faces can set its gap. The melt's height is fixed by an assumed volume for each oxide, which the added thickness mostly repeats.", "note": "This is one small glass. Its step scatters from glass to glass by 0.6 to 1.2 V, depending on the layer, so only the mean of many is a prediction. A state's shares are as the DFT code divides it among the atoms, and another division would give other shares.", "zero_of_the_shifts": "The blank only adds HfO₂ to HfO₂, which should shift nothing, yet its vacuum step lies 0.26 ± 0.05 V from that of the stack with no layer, for an unknown cause. So the zero of these shifts is unsure by about that much, and those from the blank were mostly more negative than the measured ones.", "threshold_shift_of_all_cells_V": {"mean": -0.422, "standard_error": 0.072, "cells": 128, "mean_from_the_stack_with_no_layer": -0.158}, "r2SCAN": {"vacuum_step_hafnia_less_silica_eV": -2.475, "slab_gap_eV": 3.112, "highest_filled_state_shares": {"O": 0.94, "Si": 0.04, "Hf": 0.0, "Y": 0.01, "Mg": 0.01}, "lowest_empty_state_shares": {"O": 0.42, "Si": 0.0, "Hf": 0.58, "Y": 0.0, "Mg": 0.0}, "threshold_shift_V": 0.698, "largest_force_left_eV_per_angstrom": 0.087, "dopants": {"Mg": {"effective_coordination_number": 4.24, "oxygen_bond_angstrom": 2.012, "share_of_its_oxygens_on_Si": 0.72, "share_of_its_oxygens_on_Hf": 0.56}, "Y": {"effective_coordination_number": 5.64, "oxygen_bond_angstrom": 2.287, "share_of_its_oxygens_on_Si": 0.38, "share_of_its_oxygens_on_Hf": 0.67}}, "Si_O_Si_bridges": 37, "oxygens_on_one_Si": 22, "O_O_bonds": 0}, "structure_from_the_learned_potentials": {"cell_angstrom": [10.5, 10.5, 29.0], "elements": "O O Si O Si Si Si O O O O Si O O O O O O O Si O Si O Si O Si Si O O Si O Si O O O O O Si O O Si O Si Si O O Si O O O O Si Si O O O Si O Si O O O O O O O O Si O Si Si O O O O O Hf O O Hf Hf Hf O O Hf O O O O O Hf O O Hf Hf Hf Hf O O O O O Hf O Hf O O O Hf O O O O O O O Hf Hf Hf Hf Hf O Hf Hf O O O O O O Hf O O Hf O O O Hf O O Hf O O O Y Y Mg O Y Y O Mg O O Mg Mg O O O O O O", "tags": "101011100100100101101010100100100100001110111010000001001110011101100010112121111111211222211212121111211221211222221111112121111111211112211111111111111111111111", "positions_angstrom": [[3.654, 1.412, 9.986], [4.858, 1.587, 7.59], [5.044, 6.951, 9.449], [4.294, 5.002, 6.669], [9.855, 1.712, 10.708], [1.591, 3.227, 11.747], [0.362, 9.169, 16.082], [9.667, 4.363, 6.073], [8.791, 8.791, 8.216], [0.81, 2.486, 10.543], [9.619, 6.216, 7.736], [8.195, 3.984, 6.694], [4.422, 6.186, 10.73], [8.882, 0.385, 5.122], [7.023, 5.058, 6.338], [8.763, 2.859, 10.735], [2.601, 3.229, 5.857], [9.874, 1.033, 12.188], [6.393, 2.665, 9.822], [2.325, 1.642, 5.958], [1.148, 6.526, 13.387], [7.65, 1.052, 5.968], [9.523, 8.715, 16.924], [9.894, 7.629, 8.473], [5.802, 8.3, 9.983], [5.708, 5.776, 6.926], [1.197, 8.036, 6.197], [9.361, 5.865, 12.332], [0.794, 8.129, 7.794], [0.125, 5.529, 6.643], [7.574, 7.421, 11.625], [8.999, 10.402, 8.222], [2.305, 1.253, 7.561], [3.882, 6.045, 13.346], [0.942, 1.291, 5.215], [7.701, 0.554, 7.52], [5.988, 5.991, 8.513], [3.509, 1.893, 8.468], [7.657, 0.508, 14.396], [7.185, 10.021, 11.655], [4.044, 5.164, 11.94], [0.524, 9.231, 5.344], [6.428, 8.599, 11.442], [2.988, 0.747, 13.495], [0.501, 3.913, 12.805], [8.339, 3.732, 8.291], [10.486, 5.384, 13.43], [3.242, 3.494, 8.477], [4.696, 9.592, 7.034], [5.389, 7.23, 6.264], [7.774, 2.646, 5.915], [4.857, 0.524, 6.332], [4.173, 8.086, 6.941], [7.5, 5.052, 10.441], [3.883, 7.493, 8.435], [3.593, 0.827, 5.349], [7.667, 3.638, 9.773], [5.335, 8.345, 12.591], [9.196, 7.27, 11.513], [1.544, 5.079, 7.303], [6.196, 0.616, 5.434], [7.248, 2.936, 15.573], [2.696, 4.358, 11.443], [9.901, 7.316, 10.068], [0.556, 6.672, 5.576], [9.436, 0.528, 9.665], [2.726, 0.974, 19.299], [10.387, 0.167, 5.702], [2.803, 8.039, 6.081], [2.924, 4.26, 7.072], [8.689, 2.367, 16.109], [10.269, 0.291, 7.312], [5.037, 2.712, 20.527], [8.381, 1.077, 21.097], [6.106, 4.5, 22.054], [1.218, 10.11, 17.12], [1.831, 6.246, 23.031], [5.153, 6.253, 20.431], [3.706, 9.889, 17.626], [4.091, 6.161, 17.952], [2.536, 6.313, 14.997], [8.737, 10.198, 12.986], [10.061, 2.493, 15.337], [8.515, 8.019, 21.064], [9.516, 0.998, 22.809], [4.502, 2.093, 16.55], [7.516, 3.009, 19.392], [6.104, 1.0, 22.062], [8.302, 2.748, 23.156], [3.161, 7.998, 22.993], [6.994, 6.252, 21.436], [2.273, 2.09, 12.711], [2.343, 5.939, 17.065], [1.831, 9.744, 23.035], [4.094, 7.9, 21.179], [6.995, 2.749, 21.437], [7.853, 9.539, 15.906], [8.3, 6.242, 23.152], [8.906, 3.576, 17.283], [9.274, 6.09, 17.655], [0.324, 8.435, 19.202], [10.067, 9.753, 14.741], [9.518, 4.498, 22.796], [2.343, 1.143, 14.976], [2.837, 1.126, 16.906], [3.157, 0.996, 22.982], [0.08, 2.74, 22.093], [7.71, 6.273, 19.536], [6.994, 9.75, 21.44], [8.504, 4.465, 21.109], [2.775, 6.24, 21.242], [8.3, 9.744, 23.162], [0.079, 6.246, 22.096], [0.078, 9.744, 22.104], [6.104, 8.0, 22.063], [0.791, 4.493, 23.869], [4.088, 4.572, 21.135], [4.049, 0.981, 21.102], [5.589, 7.292, 14.236], [8.846, 4.64, 19.084], [1.297, 2.588, 19.459], [3.479, 7.827, 19.098], [9.516, 7.998, 22.805], [8.862, 7.902, 18.798], [3.159, 4.5, 22.981], [7.36, 8.196, 14.592], [10.304, 1.395, 19.299], [2.628, 9.617, 21.08], [9.815, 8.518, 12.354], [7.063, 8.315, 17.536], [5.656, 9.738, 18.111], [5.095, 9.734, 20.388], [0.791, 0.998, 23.878], [8.357, 1.111, 18.988], [5.991, 10.246, 16.223], [5.829, 5.165, 17.361], [3.752, 4.474, 19.032], [1.83, 2.745, 23.029], [0.79, 7.992, 23.876], [6.213, 1.047, 18.616], [2.055, 9.345, 18.994], [0.306, 4.327, 19.208], [7.775, 9.718, 19.435], [2.576, 2.805, 21.135], [0.544, 4.556, 16.792], [5.437, 3.13, 18.191], [7.077, 5.222, 12.224], [4.342, 7.044, 15.828], [5.162, 1.982, 11.318], [7.683, 5.231, 15.952], [1.881, 4.451, 15.029], [1.172, 2.691, 14.385], [1.708, 2.706, 17.506], [2.42, 9.85, 13.045], [1.008, 8.6, 13.421], [5.857, 1.398, 15.074], [4.586, 1.077, 13.452], [6.651, 5.661, 14.089], [1.364, 8.05, 15.44], [9.735, 5.25, 14.867], [8.542, 0.945, 16.941], [5.238, 4.094, 12.14]]}, "structure_after_r2SCAN": {"cell_angstrom": [10.5, 10.5, 29.0], "elements": "O O Si O Si Si Si O O O O Si O O O O O O O Si O Si O Si O Si Si O O Si O Si O O O O O Si O O Si O Si Si O O Si O O O O Si Si O O O Si O Si O O O O O O O O Si O Si Si O O O O O Hf O O Hf Hf Hf O O Hf O O O O O Hf O O Hf Hf Hf Hf O O O O O Hf O Hf O O O Hf O O O O O O O Hf Hf Hf Hf Hf O Hf Hf O O O O O O Hf O O Hf O O O Hf O O Hf O O O Y Y Mg O Y Y O Mg O O Mg Mg O O O O O O", "tags": "101011100100100101101010100100100100001110111010000001001110011101100010112121111111211222211212121111211221211222221111112121111111211112211111111111111111111111", "positions_angstrom": [[3.67, 1.405, 9.981], [4.858, 1.587, 7.59], [5.022, 6.907, 9.457], [4.294, 5.002, 6.669], [9.937, 1.662, 10.687], [1.688, 3.025, 11.72], [0.458, 8.927, 16.089], [9.667, 4.363, 6.073], [8.791, 8.791, 8.216], [0.951, 2.277, 10.504], [9.619, 6.216, 7.736], [8.195, 3.984, 6.694], [4.38, 6.091, 10.703], [8.882, 0.385, 5.122], [7.023, 5.058, 6.338], [9.007, 2.942, 10.683], [2.601, 3.229, 5.857], [9.916, 1.017, 12.192], [6.635, 2.39, 9.944], [2.325, 1.642, 5.958], [1.235, 6.281, 13.386], [7.65, 1.052, 5.968], [9.636, 8.467, 16.95], [9.894, 7.629, 8.473], [5.803, 8.192, 10.106], [5.708, 5.776, 6.926], [1.197, 8.036, 6.197], [9.487, 5.653, 12.248], [0.794, 8.129, 7.794], [0.125, 5.529, 6.643], [7.637, 7.209, 11.694], [8.999, 10.402, 8.222], [2.305, 1.253, 7.561], [3.939, 5.851, 13.318], [0.942, 1.291, 5.215], [7.701, 0.554, 7.52], [5.988, 5.991, 8.513], [3.509, 1.893, 8.468], [7.683, -0.005, 14.345], [7.387, 9.801, 11.639], [4.056, 5.017, 11.874], [0.524, 9.231, 5.344], [6.537, 8.426, 11.523], [3.072, 0.536, 13.462], [0.58, 3.674, 12.791], [8.339, 3.732, 8.291], [10.563, 5.15, 13.377], [3.242, 3.494, 8.477], [4.696, 9.592, 7.034], [5.389, 7.23, 6.264], [7.774, 2.646, 5.915], [4.857, 0.524, 6.332], [4.173, 8.086, 6.941], [7.44, 4.929, 10.422], [3.883, 7.493, 8.435], [3.593, 0.827, 5.349], [7.757, 3.532, 9.782], [5.549, 8.22, 12.779], [9.25, 7.084, 11.508], [1.544, 5.079, 7.303], [6.196, 0.616, 5.434], [7.351, 2.588, 15.475], [2.699, 4.229, 11.421], [9.908, 7.28, 10.061], [0.556, 6.672, 5.576], [9.43, 0.492, 9.682], [2.855, 0.707, 19.289], [10.387, 0.167, 5.702], [2.803, 8.039, 6.081], [2.924, 4.26, 7.072], [8.772, 2.12, 16.099], [10.269, 0.291, 7.312], [5.168, 2.442, 20.516], [8.518, 0.84, 21.096], [6.237, 4.23, 22.043], [1.316, 9.87, 17.116], [1.962, 5.976, 23.02], [5.276, 5.978, 20.443], [3.794, 9.61, 17.596], [4.182, 5.873, 17.926], [2.599, 6.048, 15.003], [8.931, 10.04, 12.931], [10.177, 2.24, 15.372], [8.652, 7.723, 21.058], [9.647, 0.727, 22.797], [4.626, 1.771, 16.55], [7.634, 2.735, 19.381], [6.235, 0.729, 22.05], [8.433, 2.477, 23.144], [3.292, 7.728, 22.981], [7.125, 5.982, 21.424], [2.391, 1.899, 12.686], [2.413, 5.667, 17.07], [1.962, 9.473, 23.023], [4.223, 7.626, 21.172], [7.126, 2.478, 21.425], [7.941, 9.167, 15.907], [8.431, 5.972, 23.14], [8.939, 3.363, 17.234], [9.413, 5.838, 17.66], [0.474, 8.154, 19.203], [10.157, 9.506, 14.753], [9.649, 4.228, 22.785], [2.44, 0.92, 14.949], [2.931, 0.859, 16.88], [3.288, 0.725, 22.971], [0.211, 2.469, 22.081], [7.822, 5.995, 19.532], [7.126, 9.479, 21.428], [8.64, 4.191, 21.094], [2.895, 5.967, 21.233], [8.431, 9.473, 23.15], [0.21, 5.975, 22.084], [0.209, 9.473, 22.093], [6.235, 7.729, 22.052], [0.922, 4.222, 23.857], [4.222, 4.295, 21.126], [4.175, 0.716, 21.087], [5.65, 6.931, 14.264], [8.951, 4.369, 19.058], [1.428, 2.327, 19.444], [3.63, 7.554, 19.085], [9.647, 7.728, 22.793], [8.996, 7.625, 18.815], [3.29, 4.229, 22.969], [7.43, 7.464, 15.058], [10.428, 1.149, 19.277], [2.752, 9.342, 21.073], [9.891, 8.299, 12.401], [7.184, 8.077, 17.678], [5.735, 9.465, 18.116], [5.219, 9.461, 20.386], [0.922, 0.728, 23.866], [8.48, 0.836, 18.968], [6.1, 9.911, 16.222], [5.928, 4.895, 17.328], [3.873, 4.193, 19.025], [1.961, 2.474, 23.018], [0.921, 7.722, 23.865], [6.336, 0.76, 18.618], [2.19, 9.074, 18.979], [0.406, 4.04, 19.189], [7.963, 9.477, 19.501], [2.707, 2.532, 21.131], [0.628, 4.271, 16.784], [5.567, 2.857, 18.147], [7.071, 4.916, 12.208], [4.408, 6.734, 15.843], [5.224, 1.799, 11.302], [7.797, 5.12, 15.885], [1.976, 4.189, 15.02], [1.248, 2.456, 14.352], [1.84, 2.451, 17.503], [2.465, 9.653, 13.009], [1.12, 8.339, 13.42], [5.963, 1.063, 15.05], [4.672, 0.839, 13.422], [6.639, 5.266, 14.041], [1.462, 7.81, 15.444], [9.817, 5.011, 14.814], [8.631, 0.686, 16.923], [5.228, 3.92, 12.034]]}, "run_times": ["melt and quench of 2 cells with the learned potential PET-MAD, 64 runs (162 atoms): 3,751 to 5,517 s each on 4 vCPUs (AMD EPYC).", "r²SCAN relaxation, 128 runs (162 atoms): 134 to 1,151 s each on 16 vCPUs (AMD EPYC, Intel Xeon).", "HSE06 single point, 4 runs (162 atoms): 426 to 586 s each on 16 vCPUs (AMD EPYC)."]}